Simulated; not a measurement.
{"formula": "Sr2Rh3O8", "space_group": "C2/m", "property": "Bader charges", "method": {"name": "r²SCAN, with Bader's analysis of the density", "program": "our DFT code", "known_error": "In our tests on over 100 crystals, our DFT code's and VASP's mean charges of an element differed by 0.01 e in the median, and by about 0.3 e at most, in perchlorates, where our DFT code's match a calculation with all the electrons."}, "notes": ["Sites are numbered by element in the order of the structure's list, and are given only where an element's atoms differ by 0.05 e or more.", "A Bader charge is not an oxidation state: in a salt it's usually smaller, and in an alloy it also counts how the atoms share the space.", "Our own script averages the atoms' charges, and gives any maximum of the density on a bond between two like atoms of a non-metal or metalloid to those atoms.", "The remaining notes are on the crystal's structure and ground state.", "r²SCAN can choose the wrong magnetic order, or give one to a crystal that really has none."], "caution": "The crystal's structure or ground state is in some doubt; see the notes after the results.", "values": {"mean_charges_e": {"Sr": 1.65, "Rh": 1.59, "O": -1.01}, "charges_of_unlike_sites_e": {"O1": -1.01, "O2": -0.94, "O3": -1.04}, "mean_basin_volumes_Å3": {"Sr": 17.7, "Rh": 11.5, "O": 13.5}}, "structure": {"cell": {"a": 11.484, "b": 6.22, "c": 5.296, "beta": 110.14}, "sites": [["Sr", "4i", 0.2772, 0, 0.8293], ["Rh", "2a", 0, 0, 0], ["Rh", "4h", 0, 0.2552, 0.5], ["O", "4i", 0.0943, 0, 0.4068], ["O", "4i", 0.3995, 0, 0.5359], ["O", "8j", 0.0971, 0.2199, 0.8878]], "relaxed_in": "r²SCAN", "starting_structure": "a calculated one from the Alexandria database"}, "ground_state": {"method": "r²SCAN", "program": "our DFT code", "energy_above_hull_meV_per_atom": 0, "magnetic_order": "antiferromagnetic"}, "notes_on_the_results": {"notes": ["The remaining notes are on the crystal's structure and ground state.", "In its magnetic order, a distortion strains the crystal by up to 0.7% and shifts atoms by up to 0.05 Å, which is averaged out in the structure that is given.", "Without a U, the gap in r²SCAN of a compound with moments on an open d shell can be several times too narrow.", "The ground state leaves out spin–orbit coupling, which is strong on Rh, and can change or remove the moments, and with them the order and any gap."]}, "run_times": {"this_property": ["Our DFT code, r²SCAN single point with Bader charges (26 atoms, 256 k-points, spin-polarised): 1.7 min on 16 vCPUs (AMD EPYC)."]}}